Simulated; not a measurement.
{"material": "amorphous Ge₃₉Te₆₁", "family": "selector and phase-change alloys", "design": {"base": "Te", "second": "Ge", "second_percent": 39, "third": null, "third_percent": 0, "fourth": null, "fourth_percent": 0}, "nominal_atomic_percent": {"Ge": 39.0, "Te": 61.0}, "method": "A learned potential (a NEP) cooled 6 melts of about 100 atoms (starting temperature 1200 K) at 0.7 to 2.1 K/ps, under 0.3 GPa, and another, PET-MAD, annealed them. r²SCAN+rVV10 then relaxed each glass's atoms and volume at 0 K. The melts were cooled under a load, which was chosen to bring six trial glasses near their measured densities. So fast a quench leaves more disorder than a real glass has, and the composition may really crystallise or unmix. The cells were relaxed in r²SCAN+rVV10 at one k-point, without spin, first by VASP and then more tightly by our DFT code, which moved a cell's atoms by up to 0.89 Å. The density, the neighbours, the spectrum and HSE06's levels are our DFT code's, of the cells as it left them. The moduli, the formation energy and any dielectric constant are VASP's, of the cells as VASP had left them. A cell counts as relaxed if no force is over 0.15 eV/Å. A learned potential proposes how the ions follow a strain or a field, and directions in which it slides are pinned. That can leave one cell's modulus a fifth too high. The moduli are Voigt's averages, an upper bound. Neighbours are counted within 0.4 Å of the sum of their covalent radii but not across four-membered rings, and their means are over the atoms. The mean bond length averages each kind of bond's median. The formation energy is from the elements' crystals and molecules, whose runs had their own cutoff and k-meshes, with no correction. The electrons' responses are plain r²SCAN's. The spectrum is our DFT code's, of independent electrons on a 2×2×2 mesh, with the empty bands raised by HSE06's shift. Tauc's line is fitted where α is 100,000 to 400,000 per cm. The index is at 1550 nm, from that spectrum alone. The index leaves out the defects' absorption, below the Tauc gap or under 0.25 eV in r²SCAN. A nearly gapless cell's index can be a fifth from the others'. The gap between a cell's HSE06 levels is left out where its gap at Γ in r²SCAN+rVV10 is under 0.25 eV, as such a cell may have a lower state with spin. In plain r²SCAN the mean gap of the cells whose HSE06 gaps are given is 0.43 eV at Γ, but 0.25 eV on the spectrum's mesh, so a gap at Γ can overstate a cell's band gap.", "check_against_measurements": {"summary": "Against measurements on chalcogenide films and glasses, this method's mean error, and its root-mean-square error in a change, were: density 3% low and 4% (32 cases, and 1 with no value); Young's modulus 14% low and 20% (32 cases); index 7% high and 11% (18 cases); dielectric constant κ 4% high and 24% (8 cases, and 2 with no value); Tauc gap 22% low and 29% (27 cases). Over amorphous materials of all sorts, they were 1% high and 2% for 50 bond lengths, and 1% high and 13% for 53 coordination numbers. Between like materials the Tauc gap did no better than predicting no change. There were too few cases to judge dielectric constant κ. No formation energy or thermal conductivity was compared. The check didn't have our DFT code's relaxation, spectra and levels, so the errors with those are untested.", "properties": {"density": {"bar": "met", "least_change_taken_as_resolved": "10%"}, "Young's modulus": {"bar": "missed, with an error in a change of 20%, against a bar of 13% and 44% for predicting no change", "least_change_taken_as_resolved": "22%"}, "refractive index": {"bar": "missed, with an error in a change of 11%, against a bar of 3.5% and 22% for predicting no change", "least_change_taken_as_resolved": "13%"}, "mean bond length": {"bar": "missed, with an error in a change of 2.7% among films, against a bar of 2% and 22% for predicting no change", "least_change_taken_as_resolved": "4%"}, "mean coordination number": {"bar": "missed, with an error in a change of 13% (15% among films), against a bar of 10% and 69% for predicting no change", "least_change_taken_as_resolved": "17%"}}, "failed": {"Tauc gap, between like materials": "an error in a change of 29%, against a bar of 9% and 24% for predicting no change"}}, "density_g_per_cm3": {"mean": 5.53, "standard_error": 0.025, "cells": 6}, "youngs_modulus_gpa": null, "refractive_index": {"mean": 4.599, "standard_error": 0.09, "cells": 6}, "tauc_gap_ev": {"mean": 0.351, "standard_error": 0.045, "cells": 6}, "mean_coordination": {"mean": 2.823, "standard_error": 0.022, "cells": 6}, "mean_bond_length_angstrom": {"mean": 2.706, "standard_error": 0.01, "cells": 6}, "formation_energy_ev_per_atom": {"mean": 0.058, "standard_error": 0.002, "cells": 6}, "reuss_lower_bound_on_youngs_modulus_gpa": null, "neighbours": {"Ge": {"Ge": {"number": 0.282, "median_distance_angstrom": 2.548}, "Te": {"number": 3.214, "median_distance_angstrom": 2.699}}, "Te": {"Ge": {"number": 2.055, "median_distance_angstrom": 2.699}, "Te": {"number": 0.339, "median_distance_angstrom": 2.873}}}, "spectrum": {"note": "Near and below the gap it includes the defect states that so fast a quench leaves. There one cell's transition can dominate, and so coarse a mesh can exaggerate it. Points that those lowest transitions dominate are left out.", "photon_energy_ev": [0.9, 1.4, 1.9, 2.4, 2.9, 3.4], "epsilon_2": [9.279, 13.286, 14.358, 14.999, 15.563, 15.519]}, "each_cells_hse06_gap_between_levels_at_gamma_ev": [0.639, 0.658, 0.692, null, null, null], "hse06_shift_of_the_spectrum_ev": 0.248, "each_cells_refractive_index": [4.53, 4.723, 4.837, 4.245, 4.485, 4.788], "notes_on_the_results": {"why_null": "Values of youngs_modulus_gpa and reuss_lower_bound_on_youngs_modulus_gpa that aren't known to be sound are left out.", "remarks": ["4 of the 6 melts showed Bragg peaks at first, and ended amorphous only when cooled again, faster.", "Cell 1 gave no response to a field. As VASP had left it, its gap in r²SCAN is under 0.25 eV on the spectrum's finer mesh, which is too narrow for a finite field, and its response is left out.", "Cell 2 gave no response to a field. As VASP had left it, its ε∞ was very uneven or far too large, as a level in the gap can make it, and is left out.", "Cell 4 gave no response to a field. As VASP had left it, its gap in r²SCAN is under 0.25 eV, which is too narrow for a finite field.", "HSE06's highest filled and lowest empty levels at Γ may be a defect's.", "HSE06's shift is how much further apart it puts the six levels on each side of the gap, on average, than r²SCAN does.", "Tauc's line is fitted to the cells' mean r²SCAN spectrum of independent electrons, raised by HSE06's shift, where α is 100,000 to 400,000 cm⁻¹.", "The cells that have a spectrum have a mean density of 5.530 g/cm³.", "These cells' mean spectrum absorbs at the index's wavelength (α is about 80,000 cm⁻¹), so that figure is the real part."]}, "run_times": ["melt and quench on a learned NEP in LAMMPS, and an anneal on PET-MAD-S 1.6, 6 runs (100 atoms): 692 to 911 s each on 4 vCPUs (Intel Xeon).", "r²SCAN+rVV10 relaxation in our DFT code, 6 runs (100 atoms): 95 to 320 s each on 8 vCPUs (Intel Xeon).", "r²SCAN optical spectrum and HSE06 levels in our DFT code, 6 runs (100 atoms): 210 to 356 s each on 16 vCPUs (Intel Xeon)."]}